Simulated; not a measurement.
{"formula": "LiNbTe3O12", "space_group": "P2", "property": "refractive index and optical absorption", "method": {"name": "r²SCAN by independent particles, moved to HSE06's gap, without excitons, local fields, phonons or spin–orbit coupling", "program": "dft", "known_error": "In our tests on 54 crystals with direct gaps over 1.2 eV, it missed the refractive index measured below the gap by 3% on average, while Abbe numbers were about a quarter too high, and absorption near the edge was often only half the measured."}, "notes": ["If p, d or f levels of Te form a band edge, spin–orbit coupling mixes them, which can brighten a weak or forbidden transition, though not one that parity forbids, and can shrink the spread between polarisations.", "The onsets share the error of HSE06's gap. In our tests on 25 oxides of early transition metals to which it gave 2 to 4 eV, HSE06 missed the measured gap, mostly an edge of absorption, by 0.4 eV on average, and was usually too wide.", "The remaining notes are on the crystal's structure and ground state.", "The gap in r²SCAN is typically 20 to 30% too narrow, by our tests."], "structure": {"cell": {"a": 4.897, "b": 8.423, "c": 5.219, "beta": 91.99}, "sites": [["Li", "1a", 0, 0.0044, 0], ["Nb", "1d", 0.5, 0.0982, 0.5], ["Te", "1a", 0, 0.5943, 0], ["Te", "1b", 0, 0.7758, 0.5], ["Te", "1c", 0.5, 0.2855, 0], ["O", "2e", 0.2021, 0.767, 0.8271], ["O", "2e", 0.2097, 0.6142, 0.3206], ["O", "2e", 0.2339, 0.9378, 0.3818], ["O", "2e", 0.2506, 0.4468, 0.8642], ["O", "2e", 0.2836, 0.1239, 0.8209], ["O", "2e", 0.2999, 0.2648, 0.3004]], "relaxed_in": "r²SCAN", "starting_structure": "a calculated one from the Materials Project"}, "values": {"refractive_index_at_long_wavelengths": 1.96, "electronic_permittivity": 3.84, "refractive_index_at_589_nm": 2.01, "refractive_index_at_589_nm_by_polarisation": {"along a": 1.95, "along b": 2.02, "along c": 2.05}, "birefringence_at_long_wavelengths": 0.092, "birefringence_at_589_nm": 0.097, "abbe_number": 29, "onset_of_direct_absorption_at_1_per_μm_eV": 4.21, "onset_above_band_gap_eV": 0.56, "onset_of_direct_absorption_at_10_per_μm_eV": 4.91, "direct_absorption_at_589_nm_per_μm": 0, "efficiency_of_an_ideal_solar_cell_0.5_μm_thick_by_direct_absorption_percent": 0.0}, "ground_state": {"method": "r²SCAN", "program": "dft", "energy_above_hull_meV_per_atom": 33, "magnetic_order": "none"}, "notes_on_the_results": {"notes": ["Every transition is moved up by 1.08 eV, which makes the least direct gap 3.64 eV, as in HSE06. That is also its band gap.", "The transition across r²SCAN's least direct gap, at Γ, is weak: its Kane energy 2|p|²/m is 0.02 eV, as a mean over polarisations. The first transition at that point whose mean Kane energy is 1 eV or more lies 1.42 eV higher.", "Direct absorption that is under 1 per μm, but can still matter in a thick piece, begins at the least direct gap of 3.64 eV.", "Some polarisation reaches 1 per μm at 4.14 eV, and at 4.46 eV all of them do, a spread of 0.32 eV. The first polarisation lies at 4° from a and the last along c, 85° apart.", "Up to 11 eV, the mean ε₂, smoothed by 0.1 eV, has a peak of 3.8 at 6.2 eV.", "The remaining notes are on the crystal's structure and ground state.", "Another structure of this formula, one from the Materials Project in space group P1, lies 27 meV per atom below the crystal."]}, "run_times": {"this_property": ["HSE06 single point with band energies (17 atoms, 48 k-points, bands at 5 k-points): 35 s on 16 vCPUs (Intel Xeon).", "r²SCAN single point with independent-particle optics (17 atoms, 90 k-points, 45-point k-mesh for the optics, 122 bands, k·p interpolation between the k-points): 2.5 min on 4 vCPUs (Intel Xeon).", "r²SCAN single point with independent-particle optics (17 atoms, 90 k-points, 1 k-point for the optics, 32 empty bands): 56 s on 4 vCPUs (Intel Xeon).", "Together these used 23 vCPU-minutes."]}}